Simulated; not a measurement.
{"formula": "Cs2Sn(NH2)6", "space_group": "P-3", "property": "point defect", "of": {"defect": "Eu on Sn's site"}, "method": {"name": "r²SCAN+rVV10 supercell at one k-point, searched from several starting structures in PBEsol, relaxed in VASP, given its energies by single points in our DFT code, corrected for its size, and set against HSE06's band edges", "program": "VASP 6.6.1 for the supercells' structures, with our DFT code for their energies, our DFT code for the band edges and the permittivity, and pydefect 0.10.1 for the correction", "known_error": "Levels of a 4f shell weren't checked against measurement, but in r²SCAN Eu's lay 1.1 and 2.9 eV nearer the valence band, in two crystals, than an empirical model of spectra puts them; formation energies were 0.5 eV off for Schottky and Frenkel pairs, nearly all in halides, and a like calculation of neutral oxygen vacancies was 0.8 eV off. All those tests but the oxygen vacancies' had VASP's energies for the supercells, and not our DFT code's. The cells weren't relaxed again in our DFT code, which would usually change the energies only slightly. A capture's relaxation and emission peak are more sensitive to that."}, "notes": ["Charges from +1 to −3 were calculated, in a supercell of 126 atoms whose images lie 11.9 Å apart. There, at one mean-value k-point, away from Γ, VASP relaxed 17 defect structures with PBEsol, and then, with r²SCAN+rVV10, the best at each charge that the defect held. A relaxation stops, often at its first step in the second functional, once it is predicted to gain under 4 meV more in the first or 8 meV in the second, and that gain is counted. One that runs out of steps may have up to 50 meV left. The size correction (after Kumagai and Oba) uses a static permittivity of 5.7 to 6.5 by axis.", "The remaining notes are on the crystal's structure and ground state.", "The gap in r²SCAN+rVV10 is typically 20 to 30% too narrow, by our tests."], "caution": "Some of these results are doubtful; see the notes after them.", "structure": {"cell": {"a": 6.869, "c": 5.554}, "sites": [["Cs", "2d", "1/3", "2/3", 0.2402], ["Sn", "1a", 0, 0, 0], ["N", "6g", 0.1071, 0.3028, 0.7824], ["H", "6g", 0.0682, 0.2584, 0.6064], ["H", "6g", 0.1269, 0.7226, 0.7853]], "relaxed_in": "r²SCAN+rVV10", "starting_structure": "a calculated one from the Materials Project"}, "values": {"host_band_gap_eV": 4.25, "stable_charges": null, "transition_levels": [{"charges": "0/-1", "above_valence_band_eV": null, "below_conduction_band_eV": null}, {"charges": "-1/-2", "above_valence_band_eV": 4.15, "below_conduction_band_eV": 0.1}], "formation_energy_with_fermi_level_at_valence_band_top_eV": {"0": 1.67, "-1": 3.29, "-2": 7.44}, "formation_energy_with_fermi_level_in_mid_gap_eV": 1.17, "growth_for_these_energies": {"chemical_potentials_from_elements_at_0_K_eV": {"Eu": -2.36, "Sn": -0.09}, "in_equilibrium_with": ["solid Cs₄Sn₂₃ from the Materials Project", "solid NH₃ from the Materials Project", "solid Cs(NH₃)NH₂ from the Materials Project", "solid CsEu(NH₂)₃ (structure by analogy)"]}, "unpaired_electrons": {"0": 5, "-1": 6, "-2": 7}, "capture_of_a_carrier": {"charge_before": 0, "captures": "electron", "zero_phonon_line_eV": 2.63, "relaxation_energy_eV": 0.45, "mean_phonon_energy_meV": 57, "huang_rhys_factor": null, "classical_barrier_to_nonradiative_capture_eV": null, "emission_peak_if_radiative_eV": 2.18, "emission_width_at_300_K_eV": 0.42}}, "ground_state": {"method": "r²SCAN+rVV10", "program": "our DFT code", "energy_above_hull_meV_per_atom": 0, "magnetic_order": "none"}, "notes_on_the_results": {"notes": ["Aligned by the mean electrostatic potential, HSE06's valence-band top lies 0.59 eV below r²SCAN+rVV10's, and its conduction-band bottom 0.28 eV above r²SCAN+rVV10's, whose gap is 3.38 eV with the supercell's settings. These values leave out spin–orbit coupling, which narrows the ground state's gap by 0.03 eV. Unless it is said below, a deep level stays put while those edges move, so its depth changes by that edge's shift.", "The formation energies and levels are from single points in our DFT code with r²SCAN+rVV10, at the same k-point, on the structures that VASP relaxed: the perfect cell's and the defect's at charges of +1, 0, −1, −2 and −3. The elements' energies are our DFT code's too, as the chemical potentials are. The structures, the spins, the orbitals that decide which states count and the relaxation that follows a capture are VASP's. So are r²SCAN's own gap and band edges above.", "It isn't clear whether one of its orbitals shifts with a band edge from r²SCAN to HSE06, which leaves its donor level unsettled.", "At a charge of −1, with six unpaired electrons and 97% of the atoms' spin on one Eu, it has 6 N at 2.45 Å and 2 H at 2.97 Å, where Sn had 6 N at 2.19 Å and 2 H at 2.70 Å. At a charge of −2, with seven unpaired electrons and 97% of the atoms' spin on one Eu, it has 6 N at 2.57 Å and 6 H at 3.03 to 3.07 Å, where Sn had 6 N at 2.19 Å and 6 H at 2.70 Å. At a charge of 0, with five unpaired electrons and 87% of the atoms' spin on one Eu, it has 6 N at 2.42 Å, where Sn had 6 N at 2.19 Å.", "By these energies the crystal can't form from H₂ and N₂ at 1000 K and 1 bar (−0.71 eV for H and −1.03 eV for N), so the growth that needs the least of those gases is taken, whether or not it is the best.", "At a charge of 0 the defect can capture an electron from the conduction-band bottom, which frees 2.63 eV. The atoms then move, by 3.3 amu^½ Å in mass-weighted distance, and give 0.45 eV to phonons, so the emission peaks at 2.18 eV. Of that relaxation, 0.27 eV is the correction for the cell's size, mostly for the ions' polarisation beyond it. The motion and its forces are only those within the cell. By the forces that set off that motion, the phonons' mean energy is 57 meV. That makes the band 0.38 eV wide at half its height in the cold, and 0.42 eV at 300 K. The classical barrier to capture and the Huang–Rhys factor are too sensitive to the small forces that were left on the initial structure to be given. Any error in HSE06's gap passes into these energies. Stiff modes rule the phonons' mean energy, and far softer ones the atoms' motion, so a Huang–Rhys factor made from that energy couldn't be trusted. This isn't the light of a transition within Eu's own d or f shells, which wasn't calculated. In our tests in GaN, this method's emission peaks were 0.15 to 0.9 eV too low.", "Where Eu has a partly filled d or f shell, its levels are less sure, since r²SCAN misplaces such a shell. Spin–orbit coupling is left out, though it is strong in the f shell of Eu. That near the conduction-band bottom, and at so high a charge, (−1/−2) may not lie in the gap at all, given the error of the correction for the cell's size.", "With the Fermi level at the valence-band top, the formation energy is 12.98 eV at a charge of −3. By these runs that charge is never stable, and in a larger cell the defect may not keep it.", "With the Fermi level less than 0.96 eV below the conduction-band bottom its energy is below zero, so it would form until it had pushed the Fermi level back.", "The level (−1/−2) lies inside r²SCAN's own conduction band, and would leave the gap if it moved with that edge to HSE06's. Each charge's spin was set by Hund's rule. Only the nearest neighbours are listed, so longer bonds may be left out. HSE06 often makes so wide a gap too narrow, by a few tenths of an eV or, in the widest, by over 2 eV, so levels may lie further from one edge or both than is given, and one just inside the true gap may be missed. The edges' error also passes into the formation energies of charged states, and of those with a shallow or localised carrier.", "With two or more holes, this defect may have a lower structure than the search found, since the atoms around it can then bond or move in more ways than were tried. So the values that this is likeliest to change aren't given, and the others are for the structures that were found."]}, "run_times": {"this_property": ["Our DFT code, r²SCAN single point (21 atoms, 4×4×4 k-mesh): 10 s on 4 vCPUs (AMD EPYC).", "Our DFT code, r²SCAN single point (21 atoms, 180 k-points): 7 s on 16 vCPUs (AMD EPYC).", "Our DFT code, r²SCAN single point with band energies (21 atoms, 4×4×4 k-mesh, bands at 62 k-points): 8 s on 16 vCPUs (AMD EPYC).", "Our DFT code, r²SCAN single point with band energies (21 atoms, 4×4×4 k-mesh, bands at 3 k-points): 8 s on 4 vCPUs (AMD EPYC).", "Our DFT code, HSE06 single point (21 atoms, 36 k-points): 24 s on 16 vCPUs (AMD EPYC).", "Our DFT code, r²SCAN single point with band energies (21 atoms, 96 k-points, bands at 4 k-points): 12 s on 4 vCPUs (Intel Xeon).", "Our DFT code, r²SCAN DFPT Γ-point phonons, permittivity and Born charges with their ground state (21 atoms, 4×4×4 k-mesh, further k-points of its own for the field's response): 22 s on 16 vCPUs (AMD EPYC).", "pydefect, finite-size charge corrections, 20 runs: 1 to 4 s each on 4 vCPUs (AMD EPYC), summing to 46 s.", "Our DFT code, r²SCAN+rVV10 single point, 6 runs (126 atoms, 1 k-point): from 67 s to 3.2 min (spin-polarised, charged cell) on 4 vCPUs (Intel Xeon), summing to 15 min.", "Our DFT code, r²SCAN+rVV10 single point with band energies (21 atoms, 96 k-points, bands at 4 k-points): 25 s on 4 vCPUs (Intel Xeon).", "Its runs, timed or not, include those on the perfect crystal, and any on an element, but not those behind its hull of competing phases."]}}